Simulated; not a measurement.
{"material": "amorphous La₀.₇Ga₀.₃O₁.₅ on GaAs", "family": "amorphous insulators on silicon, germanium and other cubic channels", "design": {"channel": "GaAs", "host": "La", "guest": "Ga", "share": 0.3, "nitrogen": 0}, "what": "one periodic stack of amorphous La₀.₇Ga₀.₃O₁.₅ and GaAs(001), with two interfaces", "formula": "Ga63La35As40O87", "method": "A stack is periodic, with two abrupt interfaces on GaAs(001), and has no native oxide, interlayer, hydrogen or fixed charge. Both of the channel's faces end in Ga. The insulator has just enough extra anions to take the electrons of the faces' cut bonds. The insulator was melted and quenched between the faces by the learned potential PET-MAD, with every mass set to 25 u, under restraints that keep the channel whole, its back bonds free of anions, the anions apart and the film unpolarised. Then r²SCAN relaxed it for up to about eight steps at one k-point, with the channel's inner planes held, and lined up the two sides by the potentials at their atoms. The insulator's edges are medians over 6 cells of the glass alone, which PET-MAD quenched and r²SCAN relaxed. They are from PBE0 with 1/ε∞ of exact exchange, in one snapshot of PET-MAD's zero-point and 300 K vibrations. The channel's edges are HSE06's at r²SCAN's lattice, with the valence edge raised as spin–orbit coupling raises r²SCAN's. The code is our DFT code, but for the channel's lattice and spin–orbit shift and the glass's ε∞, which are VASP's.", "check_against_measurements": {"summary": "This method failed its check, against internal photoemission from one group on 12 channels and photoemission from seven groups on silicon. Between channels, a change in the insulator's conduction edge over the channel's valence edge was 0.68 eV off (root mean square), where 0.5 was allowed and predicting no change gives 0.70. A change of insulator was 0.69 eV off for electrons, against 0.64, and 0.87 for holes, against 0.92. Without silica, both were about twice as far off as predicting no change. Against internal photoemission, the conduction edges of insulators other than silica lay 0.5 eV too low on silicon, on average, and 0.5 eV too high on germanium. Barriers for holes were 0.7 eV too high on average, and Al₂O₃'s and HfO₂'s on silicon 0.9 to 2.3 eV too high. Nine of the alloy channels weren't compared, SiGe among them. The channel's gap, which the barrier for electrons subtracts, is unchecked, as are the density, the permittivity and the bonds.", "properties": {}}, "caveats": ["The potential feels no long-range field, and it sets where the ions near the interface end up, and so the interface's dipole. Melting eight pairs again in r²SCAN moved their mean barriers by up to 0.7 eV, and the standard errors leave that out.", "A stack has a gap if r²SCAN gives it over 0.3 eV at its one k-point. The others are averaged in, and the mean is unsound if they are the majority.", "By our own rule, a cell is partly crystallised if its cations' strongest Bragg peak is over half a perfect crystal's. Glassy ones have 0.15 to 0.4 of it, and some lie between.", "The hybrid's gaps of these glasses can miss those of real films by about 2 eV either way. Silica's is 9.9 eV against a measured 8.9 (Afanas'ev and Stesmans, 2000)."], "against_photoemission": "This very pair wasn't compared. In the check's AlLaO₃ on GaAs, the insulator's conduction edge over the channel's valence edge is 0.48 eV above one group's measured value, and the barrier for holes is 0.13 eV below what follows from that group's gap of the insulator. This design may miss by another amount.", "this_stack": {"electron_barrier_ev": 1.693, "hole_barrier_ev": 2.381, "r2scan_gap_at_one_k_point_ev": 1.763}, "mean_of_all_stacks": {"electron_barrier_ev": 1.787, "hole_barrier_ev": 2.287, "percent_with_a_gap": 100.0}, "partly_crystallised": false, "strongest_bragg_peak_of_the_cations": 0.371, "mean_atom_of_the_channel_faces": {"bonds_to_insulator_anions": 2.0, "bonds_to_insulator_cations": 0.062, "bonds_along_the_face": 0.0, "share_with_under_four_bonds": 0.062}, "largest_force_left_ev_angstrom": 0.12, "quench_ps": 13.8, "structure_from_learned_potential": {"lattice_angstrom": [[11.336, 0.0, 0.0], [0.0, 11.336, 0.0], [0.0, 0.0, 33.117]], "sites_fractional": [["Ga", 0.0422, 0.0115, 0.4254], ["Ga", 0.2442, 0.2556, 0.435], ["Ga", 0.0221, 0.5193, 0.4284], ["Ga", 0.253, 0.7415, 0.4195], ["Ga", 0.5371, 0.0483, 0.431], ["Ga", 0.7388, 0.2353, 0.4067], ["Ga", 0.5036, 0.4867, 0.4318], ["Ga", 0.73, 0.7368, 0.4359], ["As", 0.129, 0.3766, 0.3871], ["As", 0.3797, 0.1367, 0.3901], ["As", 0.1338, 0.8762, 0.3803], ["As", 0.3966, 0.6238, 0.3854], ["As", 0.6252, 0.388, 0.3806], ["As", 0.8937, 0.1183, 0.3823], ["As", 0.633, 0.8861, 0.3896], ["As", 0.8646, 0.6218, 0.3897], ["Ga", 0.0089, 0.2578, 0.3415], ["Ga", 0.2603, 0.0088, 0.3426], ["Ga", 0.9939, 0.7471, 0.3438], ["Ga", 0.2559, 0.5021, 0.3439], ["Ga", 0.4973, 0.2505, 0.3419], ["Ga", 0.7521, 0.9974, 0.3415], ["Ga", 0.5088, 0.7589, 0.3433], ["Ga", 0.7569, 0.5077, 0.3405], ["As", 0.125, 0.125, 0.2995], ["As", 0.375, 0.375, 0.2995], ["As", 0.125, 0.625, 0.2995], ["As", 0.375, 0.875, 0.2995], ["As", 0.625, 0.125, 0.2995], ["As", 0.875, 0.375, 0.2995], ["As", 0.625, 0.625, 0.2995], ["As", 0.875, 0.875, 0.2995], ["Ga", 0.0, 0.0, 0.2567], ["Ga", 0.25, 0.25, 0.2567], ["Ga", 0.0, 0.5, 0.2567], ["Ga", 0.25, 0.75, 0.2567], ["Ga", 0.5, 0.0, 0.2567], ["Ga", 0.75, 0.25, 0.2567], ["Ga", 0.5, 0.5, 0.2567], ["Ga", 0.75, 0.75, 0.2567], ["As", 0.125, 0.375, 0.2139], ["As", 0.375, 0.125, 0.2139], ["As", 0.125, 0.875, 0.2139], ["As", 0.375, 0.625, 0.2139], ["As", 0.625, 0.375, 0.2139], ["As", 0.875, 0.125, 0.2139], ["As", 0.625, 0.875, 0.2139], ["As", 0.875, 0.625, 0.2139], ["Ga", 0.0, 0.25, 0.1712], ["Ga", 0.25, 0.0, 0.1712], ["Ga", 0.0, 0.75, 0.1712], ["Ga", 0.25, 0.5, 0.1712], ["Ga", 0.5, 0.25, 0.1712], ["Ga", 0.75, 0.0, 0.1712], ["Ga", 0.5, 0.75, 0.1712], ["Ga", 0.75, 0.5, 0.1712], ["As", 0.125, 0.125, 0.1284], ["As", 0.375, 0.375, 0.1284], ["As", 0.125, 0.625, 0.1284], ["As", 0.375, 0.875, 0.1284], ["As", 0.625, 0.125, 0.1284], ["As", 0.875, 0.375, 0.1284], ["As", 0.625, 0.625, 0.1284], ["As", 0.875, 0.875, 0.1284], ["Ga", 0.9974, 0.0019, 0.0854], ["Ga", 0.2496, 0.2522, 0.0847], ["Ga", 0.003, 0.4974, 0.0851], ["Ga", 0.2513, 0.7495, 0.0861], ["Ga", 0.5018, 0.0001, 0.0863], ["Ga", 0.746, 0.2541, 0.0841], ["Ga", 0.4969, 0.5031, 0.0845], ["Ga", 0.7472, 0.7558, 0.0845], ["As", 0.1316, 0.3801, 0.0393], ["As", 0.3804, 0.1255, 0.0439], ["As", 0.1303, 0.8801, 0.0442], ["As", 0.3752, 0.6316, 0.0407], ["As", 0.6157, 0.3782, 0.04], ["As", 0.8752, 0.129, 0.0409], ["As", 0.626, 0.8881, 0.0383], ["As", 0.8754, 0.6273, 0.0426], ["Ga", 0.9828, 0.273, 0.9999], ["Ga", 0.2744, 0.9862, 0.0022], ["Ga", 0.0308, 0.734, 0.004], ["Ga", 0.2376, 0.5291, 0.9959], ["Ga", 0.5094, 0.2316, 0.9973], ["Ga", 0.7307, 0.0481, 0.9929], ["Ga", 0.4742, 0.7764, 0.9971], ["Ga", 0.7595, 0.4867, 0.9999], ["La", 0.2305, 0.2565, 0.9304], ["Ga", 0.3433, 0.3978, 0.4993], ["O", 0.0228, 0.4778, 0.7455], ["La", 0.4352, 0.8565, 0.5128], ["O", 0.1513, 0.7014, 0.6825], ["O", 0.0472, 0.1677, 0.5356], ["Ga", 0.6154, 0.6155, 0.5145], ["La", 0.3938, 0.2116, 0.6928], ["O", 0.7204, 0.3574, 0.6461], ["O", 0.9055, 0.3394, 0.8306], ["O", 0.6011, 0.8284, 0.6296], ["O", 0.3322, 0.7999, 0.7424], ["O", 0.228, 0.2819, 0.4913], ["La", 0.4846, 0.4788, 0.8066], ["La", 0.0795, 0.4629, 0.826], ["O", 0.1293, 0.6349, 0.9761], ["La", 0.7817, 0.9901, 0.4818], ["La", 0.0162, 0.0088, 0.9377], ["O", 0.7946, 0.972, 0.9486], ["O", 0.8059, 0.5538, 0.705], ["O", 0.4312, 0.2525, 0.9496], ["Ga", 0.3107, 0.4971, 0.8952], ["La", 0.3655, 0.1533, 0.5611], ["O", 0.2107, 0.3877, 0.8723], ["O", 0.7342, 0.7721, 0.8965], ["O", 0.6, 0.1834, 0.7255], ["O", 0.1274, 0.6442, 0.4328], ["O", 0.5578, 0.6656, 0.7212], ["O", 0.4552, 0.0037, 0.6963], ["O", 0.9966, 0.7405, 0.5472], ["O", 0.9275, 0.747, 0.7456], ["O", 0.8691, 0.378, 0.9839], ["O", 0.852, 0.8742, 0.8188], ["O", 0.6933, 0.4537, 0.8648], ["Ga", 0.7065, 0.228, 0.7657], ["O", 0.2387, 0.449, 0.6935], ["Ga", 0.6115, 0.0288, 0.7046], ["O", 0.9161, 0.0978, 0.6083], ["O", 0.3725, 0.8839, 0.9746], ["O", 0.203, 0.3177, 0.7799], ["La", 0.1287, 0.1354, 0.6366], ["O", 0.2217, 0.3008, 0.5878], ["La", 0.6748, 0.9982, 0.5903], ["O", 0.1515, 0.1173, 0.4455], ["La", 0.8695, 0.9936, 0.7611], ["O", 0.8465, 0.5753, 0.8013], ["O", 0.6053, 0.7261, 0.4725], ["La", 0.3904, 0.9174, 0.6368], ["La", 0.7411, 0.749, 0.6808], ["O", 0.3882, 0.6771, 0.6303], ["O", 0.177, 0.9254, 0.6404], ["O", 0.4683, 0.9641, 0.5737], ["O", 0.0211, 0.2275, 0.9477], ["O", 0.678, 0.9105, 0.7355], ["La", 0.6205, 0.4633, 0.7002], ["O", 0.5137, 0.6775, 0.5536], ["O", 0.2092, 0.0546, 0.9577], ["Ga", 0.5907, 0.3339, 0.6121], ["Ga", 0.8783, 0.1787, 0.8396], ["Ga", 0.9681, 0.7758, 0.8009], ["O", 0.2806, 0.1239, 0.8798], ["O", 0.0948, 0.8854, 0.7848], ["Ga", 0.2771, 0.4209, 0.7477], ["O", 0.1388, 0.8959, 0.8896], ["O", 0.8987, 0.6849, 0.6373], ["La", 0.5713, 0.2271, 0.8993], ["La", 0.1432, 0.895, 0.7146], ["O", 0.2575, 0.0075, 0.5243], ["La", 0.0536, 0.2417, 0.7395], ["Ga", 0.5422, 0.6872, 0.6093], ["La", 0.5957, 0.6195, 0.8936], ["O", 0.9966, 0.9836, 0.4782], ["O", 0.1265, 0.5499, 0.6051], ["Ga", 0.7796, 0.441, 0.8191], ["O", 0.3398, 0.1178, 0.63], ["La", 0.3448, 0.6378, 0.7016], ["O", 0.352, 0.9071, 0.8307], ["Ga", 0.9024, 0.1775, 0.561], ["La", 0.0474, 0.5074, 0.6751], ["La", 0.8622, 0.3869, 0.9128], ["La", 0.0826, 0.3732, 0.5381], ["La", 0.26, 0.7421, 0.8139], ["O", 0.0215, 0.4965, 0.4836], ["O", 0.7629, 0.8838, 0.5412], ["O", 0.0163, 0.2984, 0.6676], ["O", 0.2644, 0.5141, 0.5278], ["La", 0.3639, 0.9531, 0.9017], ["O", 0.552, 0.7233, 0.9527], ["O", 0.2092, 0.141, 0.7032], ["O", 0.8487, 0.7868, 0.4702], ["O", 0.2888, 0.7802, 0.472], ["La", 0.081, 0.693, 0.9056], ["O", 0.2998, 0.5583, 0.7775], ["Ga", 0.8483, 0.7529, 0.5258], ["O", 0.6598, 0.1613, 0.4469], ["O", 0.647, 0.5956, 0.6389], ["La", 0.136, 0.6672, 0.5019], ["O", 0.6351, 0.1591, 0.9704], ["O", 0.5824, 0.4854, 0.4815], ["O", 0.7745, 0.1318, 0.5307], ["O", 0.9886, 0.0293, 0.7039], ["O", 0.8406, 0.2158, 0.735], ["O", 0.519, 0.6694, 0.8191], ["O", 0.6342, 0.4378, 0.5708], ["O", 0.2892, 0.4624, 0.9493], ["La", 0.319, 0.478, 0.5991], ["O", 0.276, 0.6487, 0.8796], ["La", 0.073, 0.7551, 0.6147], ["La", 0.7476, 0.9656, 0.8751], ["O", 0.4673, 0.3743, 0.645], ["La", 0.8054, 0.5147, 0.5989], ["O", 0.8856, 0.3414, 0.5646], ["O", 0.9957, 0.1309, 0.7967], ["O", 0.7361, 0.5472, 0.9482], ["O", 0.4578, 0.4529, 0.8762], ["O", 0.7687, 0.2048, 0.8851], ["O", 0.5555, 0.0335, 0.8868], ["La", 0.7594, 0.7652, 0.9635], ["Ga", 0.8974, 0.5834, 0.7497], ["Ga", 0.1274, 0.0697, 0.5005], ["O", 0.673, 0.3829, 0.7796], ["O", 0.9685, 0.8005, 0.9569], ["O", 0.9586, 0.0679, 0.873], ["O", 0.7651, 0.6172, 0.5371], ["O", 0.5861, 0.1948, 0.5835], ["O", 0.4458, 0.3256, 0.5332], ["O", 0.4405, 0.3977, 0.7377], ["O", 0.9923, 0.5155, 0.8894], ["La", 0.5201, 0.8166, 0.7714], ["O", 0.543, 0.998, 0.4831], ["O", 0.3767, 0.3926, 0.4452], ["La", 0.1458, 0.0367, 0.8355], ["La", 0.834, 0.1935, 0.6653], ["La", 0.6454, 0.3025, 0.5202], ["O", 0.7049, 0.032, 0.6599], ["O", 0.7453, 0.123, 0.8066], ["O", 0.0655, 0.6782, 0.829]]}, "structure_after_r2scan": {"lattice_angstrom": [[11.336, 0.0, 0.0], [0.0, 11.336, 0.0], [0.0, 0.0, 33.117]], "sites_fractional": [["Ga", 0.0296, 0.0086, 0.4236], ["Ga", 0.2305, 0.2516, 0.4367], ["Ga", 0.0106, 0.5133, 0.4274], ["Ga", 0.2407, 0.7327, 0.4214], ["Ga", 0.5301, 0.0427, 0.4298], ["Ga", 0.7322, 0.2318, 0.4088], ["Ga", 0.4882, 0.4772, 0.434], ["Ga", 0.7188, 0.7261, 0.4363], ["As", 0.1239, 0.374, 0.3869], ["As", 0.3726, 0.1356, 0.3909], ["As", 0.1304, 0.8728, 0.3809], ["As", 0.3897, 0.6208, 0.3868], ["As", 0.6175, 0.3841, 0.3823], ["As", 0.8875, 0.1197, 0.3815], ["As", 0.6297, 0.8821, 0.3895], ["As", 0.8572, 0.6194, 0.3891], ["Ga", 0.0064, 0.2561, 0.3411], ["Ga", 0.2571, 0.0058, 0.3431], ["Ga", 0.9916, 0.7449, 0.3441], ["Ga", 0.2532, 0.5002, 0.3443], ["Ga", 0.4937, 0.2466, 0.3424], ["Ga", 0.7491, 0.995, 0.3417], ["Ga", 0.5049, 0.7547, 0.3439], ["Ga", 0.751, 0.5024, 0.3409], ["As", 0.125, 0.125, 0.2995], ["As", 0.375, 0.375, 0.2995], ["As", 0.125, 0.625, 0.2995], ["As", 0.375, 0.875, 0.2995], ["As", 0.625, 0.125, 0.2995], ["As", 0.875, 0.375, 0.2995], ["As", 0.625, 0.625, 0.2995], ["As", 0.875, 0.875, 0.2995], ["Ga", 0.0, 0.0, 0.2567], ["Ga", 0.25, 0.25, 0.2567], ["Ga", 0.0, 0.5, 0.2567], ["Ga", 0.25, 0.75, 0.2567], ["Ga", 0.5, 0.0, 0.2567], ["Ga", 0.75, 0.25, 0.2567], ["Ga", 0.5, 0.5, 0.2567], ["Ga", 0.75, 0.75, 0.2567], ["As", 0.125, 0.375, 0.2139], ["As", 0.375, 0.125, 0.2139], ["As", 0.125, 0.875, 0.2139], ["As", 0.375, 0.625, 0.2139], ["As", 0.625, 0.375, 0.2139], ["As", 0.875, 0.125, 0.2139], ["As", 0.625, 0.875, 0.2139], ["As", 0.875, 0.625, 0.2139], ["Ga", 0.0, 0.25, 0.1712], ["Ga", 0.25, 0.0, 0.1712], ["Ga", 0.0, 0.75, 0.1712], ["Ga", 0.25, 0.5, 0.1712], ["Ga", 0.5, 0.25, 0.1712], ["Ga", 0.75, 0.0, 0.1712], ["Ga", 0.5, 0.75, 0.1712], ["Ga", 0.75, 0.5, 0.1712], ["As", 0.125, 0.125, 0.1284], ["As", 0.375, 0.375, 0.1284], ["As", 0.125, 0.625, 0.1284], ["As", 0.375, 0.875, 0.1284], ["As", 0.625, 0.125, 0.1284], ["As", 0.875, 0.375, 0.1284], ["As", 0.625, 0.625, 0.1284], ["As", 0.875, 0.875, 0.1284], ["Ga", 0.9986, 0.9998, 0.0856], ["Ga", 0.2504, 0.2502, 0.0855], ["Ga", 0.0018, 0.4974, 0.0858], ["Ga", 0.2522, 0.7476, 0.0855], ["Ga", 0.502, 0.9981, 0.0861], ["Ga", 0.7462, 0.2532, 0.0838], ["Ga", 0.4981, 0.5019, 0.0841], ["Ga", 0.7459, 0.7561, 0.0844], ["As", 0.1284, 0.3751, 0.0421], ["As", 0.3756, 0.1202, 0.0448], ["As", 0.1298, 0.8778, 0.0442], ["As", 0.3714, 0.6243, 0.0403], ["As", 0.6153, 0.3756, 0.04], ["As", 0.8726, 0.1221, 0.0422], ["As", 0.6215, 0.8818, 0.0383], ["As", 0.8737, 0.6253, 0.0441], ["Ga", 0.985, 0.2638, 0.0026], ["Ga", 0.2747, 0.9803, 0.001], ["Ga", 0.0265, 0.7308, 0.0053], ["Ga", 0.2286, 0.5177, 0.9972], ["Ga", 0.5041, 0.2258, 0.999], ["Ga", 0.7271, 0.0412, 0.994], ["Ga", 0.4708, 0.7648, 0.9957], ["Ga", 0.7648, 0.4821, 0.0009], ["La", 0.2263, 0.2414, 0.9261], ["Ga", 0.3215, 0.3915, 0.5031], ["O", 0.9821, 0.4666, 0.7521], ["La", 0.4251, 0.8445, 0.5111], ["O", 0.1229, 0.7019, 0.6857], ["O", 0.0181, 0.1532, 0.5347], ["Ga", 0.5991, 0.6029, 0.5148], ["La", 0.3697, 0.1882, 0.6928], ["O", 0.6873, 0.3393, 0.6491], ["O", 0.8875, 0.3244, 0.8296], ["O", 0.5672, 0.8108, 0.6292], ["O", 0.3167, 0.7803, 0.7486], ["O", 0.2078, 0.2739, 0.493], ["La", 0.4228, 0.4297, 0.8143], ["La", 0.0695, 0.4438, 0.8246], ["O", 0.1246, 0.6288, 0.979], ["La", 0.7664, 0.9761, 0.4834], ["La", 0.0126, 0.996, 0.9374], ["O", 0.791, 0.966, 0.9499], ["O", 0.7738, 0.5394, 0.709], ["O", 0.4199, 0.2404, 0.9522], ["Ga", 0.3081, 0.4905, 0.8988], ["La", 0.3409, 0.142, 0.5612], ["O", 0.2399, 0.3843, 0.8622], ["O", 0.7224, 0.7648, 0.8963], ["O", 0.5589, 0.146, 0.7322], ["O", 0.1117, 0.6401, 0.4332], ["O", 0.5282, 0.6426, 0.72], ["O", 0.4215, 0.9783, 0.6929], ["O", 0.9775, 0.729, 0.5487], ["O", 0.8904, 0.73, 0.7531], ["O", 0.8715, 0.369, 0.9872], ["O", 0.8544, 0.8724, 0.8241], ["O", 0.6928, 0.4185, 0.8759], ["Ga", 0.6682, 0.1962, 0.7704], ["O", 0.2037, 0.4466, 0.693], ["Ga", 0.5758, 0.9981, 0.707], ["O", 0.8875, 0.0873, 0.6099], ["O", 0.374, 0.8781, 0.9745], ["O", 0.1752, 0.2996, 0.7777], ["La", 0.0987, 0.1275, 0.6363], ["O", 0.1848, 0.2829, 0.5893], ["La", 0.6481, 0.9822, 0.5921], ["O", 0.1383, 0.1121, 0.4456], ["La", 0.8386, 0.9682, 0.7618], ["O", 0.7742, 0.5549, 0.8045], ["O", 0.5918, 0.7118, 0.4718], ["La", 0.358, 0.8998, 0.6328], ["La", 0.7022, 0.7324, 0.6817], ["O", 0.3568, 0.6603, 0.6293], ["O", 0.1438, 0.9166, 0.64], ["O", 0.4452, 0.952, 0.5719], ["O", 0.0235, 0.2163, 0.9508], ["O", 0.6464, 0.8839, 0.7386], ["La", 0.5875, 0.4486, 0.7033], ["O", 0.4961, 0.6687, 0.5524], ["O", 0.2073, 0.0439, 0.9562], ["Ga", 0.5594, 0.3216, 0.6136], ["Ga", 0.8641, 0.1635, 0.839], ["Ga", 0.9583, 0.7654, 0.8035], ["O", 0.268, 0.1056, 0.8756], ["O", 0.087, 0.8642, 0.7856], ["Ga", 0.2469, 0.405, 0.745], ["O", 0.1312, 0.8758, 0.8858], ["O", 0.8657, 0.6701, 0.6411], ["La", 0.5689, 0.2291, 0.9023], ["La", 0.1329, 0.8999, 0.7155], ["O", 0.2348, 0.9983, 0.5245], ["La", 0.0171, 0.2263, 0.7401], ["Ga", 0.5122, 0.6676, 0.6087], ["La", 0.5971, 0.5985, 0.8909], ["O", 0.9793, 0.9755, 0.4755], ["O", 0.0812, 0.5344, 0.6116], ["Ga", 0.7453, 0.4091, 0.8238], ["O", 0.3112, 0.1028, 0.6295], ["La", 0.315, 0.6324, 0.7037], ["O", 0.3832, 0.8595, 0.8327], ["Ga", 0.8758, 0.1638, 0.562], ["La", 0.0038, 0.5048, 0.6818], ["La", 0.8664, 0.3624, 0.9155], ["La", 0.0547, 0.3585, 0.5368], ["La", 0.2429, 0.7243, 0.8165], ["O", 0.0034, 0.4846, 0.4822], ["O", 0.7407, 0.8678, 0.5432], ["O", 0.9784, 0.2885, 0.6707], ["O", 0.236, 0.5002, 0.5331], ["La", 0.3603, 0.9379, 0.8993], ["O", 0.5453, 0.7022, 0.9523], ["O", 0.1817, 0.1263, 0.7037], ["O", 0.8341, 0.7713, 0.4725], ["O", 0.2738, 0.7632, 0.4747], ["La", 0.0695, 0.6718, 0.9072], ["O", 0.2595, 0.537, 0.7792], ["Ga", 0.8281, 0.7383, 0.528], ["O", 0.653, 0.1525, 0.4473], ["O", 0.6153, 0.5778, 0.6396], ["La", 0.1156, 0.6555, 0.503], ["O", 0.6349, 0.159, 0.974], ["O", 0.5688, 0.471, 0.483], ["O", 0.7478, 0.1138, 0.5329], ["O", 0.9628, 0.0154, 0.708], ["O", 0.7993, 0.1996, 0.7376], ["O", 0.491, 0.6136, 0.8221], ["O", 0.6076, 0.4249, 0.5732], ["O", 0.2624, 0.4446, 0.9496], ["La", 0.2709, 0.4605, 0.6083], ["O", 0.2644, 0.6393, 0.8843], ["La", 0.0396, 0.7438, 0.6183], ["La", 0.7313, 0.9619, 0.8769], ["O", 0.4334, 0.356, 0.6462], ["La", 0.7788, 0.4981, 0.6015], ["O", 0.8547, 0.3273, 0.563], ["O", 0.9691, 0.1098, 0.796], ["O", 0.7489, 0.5424, 0.9493], ["O", 0.4592, 0.4382, 0.887], ["O", 0.7624, 0.1829, 0.8867], ["O", 0.5425, 0.0324, 0.89], ["La", 0.7513, 0.7554, 0.9623], ["Ga", 0.8521, 0.5689, 0.7572], ["Ga", 0.1067, 0.0599, 0.4999], ["O", 0.6238, 0.3392, 0.7926], ["O", 0.9639, 0.792, 0.9576], ["O", 0.9628, 0.0745, 0.8755], ["O", 0.7467, 0.6014, 0.5391], ["O", 0.5627, 0.1793, 0.5867], ["O", 0.4263, 0.3094, 0.533], ["O", 0.4079, 0.3761, 0.7378], ["O", 0.0082, 0.4793, 0.8923], ["La", 0.5077, 0.7752, 0.7792], ["O", 0.5309, 0.9865, 0.4812], ["O", 0.355, 0.3935, 0.4485], ["La", 0.1219, 0.0217, 0.8347], ["La", 0.7994, 0.1756, 0.6678], ["La", 0.6269, 0.2898, 0.5225], ["O", 0.6784, 0.0056, 0.6641], ["O", 0.7254, 0.0948, 0.8104], ["O", 0.0415, 0.6558, 0.8316]]}, "definitions": "The barrier for holes is the channel's valence edge less the insulator's, and that for electrons is the insulator's conduction edge less the channel's. By our own rule, the glass's valence edge passes over one filled level for every 20 anions, which in oxides usually puts it 0.2 to 0.7 eV under the highest, and with nitrogen can put it further. Its conduction edge passes over up to as many empty levels that are spread over fewer than ten atoms.", "run_times": ["r²SCAN and HSE06 on the channel's crystal in our DFT code (8 atoms): 46 s on 16 vCPUs (Intel Xeon).", "melt, quench and vibrations of the glass with PET-MAD, 6 runs (100 atoms): 1,603 to 2,159 s each on 4 vCPUs (AMD EPYC).", "r²SCAN relaxation of the glass in our DFT code, 6 runs (100 atoms): 119 to 457 s each on 16 vCPUs (AMD EPYC, Intel Xeon).", "levels of the glass in our DFT code, once with HSE06 and twice with dielectric-dependent PBE0, 6 runs (100 atoms): 349 to 1,596 s each on 16 vCPUs (AMD EPYC, Intel Xeon).", "melt and quench of the insulator on the channel with PET-MAD, 10 runs (225 atoms): 536 to 1,262 s each on 16 vCPUs (AMD EPYC, Intel Xeon).", "r²SCAN relaxation of the stack in our DFT code, 10 runs (225 atoms): 290 to 1,063 s each on 16 vCPUs (AMD EPYC, Intel Xeon)."]}